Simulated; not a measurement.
{"formula": "C10H12I4N2Pb", "space_group": "P2_1/c", "property": "orbital make-up of the electronic states", "method": {"name": "r²SCAN+rVV10, with Löwdin's projections of the states", "program": "our DFT code", "known_error": "In our tests on 61 crystals, our DFT code and VASP agreed within 0.05 eV on a centre and 1 point on a share nine times in ten, but another choice of orbitals often changes a share by 10 to 60% of itself, and typically moves a centre by 0.1 eV, or by 0.3 for an early metal's d and 0.7 for a metal's p."}, "notes": ["Our DFT code projects the states on free atoms' orbitals, made orthogonal by Löwdin's method, and our own script averages over energy, so counts and shares are approximate.", "A shell's centre is the mean energy of the middle 80% of its filled states, over all its element's atoms, and its marks are the means around their 10% and 90% points. Its count includes its share of the bonds, so a formally empty shell has one too.", "Energies are from the valence-band top, and states are counted down to −12 eV, or −17 for Pb 6s. A shell may have gaps between its marks, so its centre is a mean and needn't be a level. Weight in a distant band can pull a mark far out, and the centre too.", "The shares of the highest filled and the lowest empty state are means over any states that are degenerate with them. Those within 0.3 eV can differ, since a flatter band nearby can outweigh that state.", "The rest of the states lies in shells that aren't named, such as most elements' outer s, or in no orbital, as between the atoms.", "These states are calculated without spin–orbit coupling, which would split I 5p and Pb 6p.", "The remaining notes are on the crystal's structure and ground state.", "Without spin–orbit coupling, the gap in r²SCAN+rVV10 of a halide of Tl or Pb is typically about 10% too narrow.", "With spin–orbit coupling a gap in r²SCAN+rVV10 is usually too narrow, so it needn't be nearer the real one than the gap without."], "caution": "Some of these results are doubtful; see the notes after them.", "structure": {"cell": {"a": 10.997, "b": 8.97, "c": 8.735, "beta": 90.28}, "sites": [["N", "4e", 0.2404, 0.0985, 0.4063], ["H", "4e", 0.1546, 0.065, 0.4363], ["H", "4e", 0.1999, 0.6093, 0.1159], ["H", "4e", 0.2474, 0.2127, 0.4307], ["H", "4e", 0.2486, 0.0846, 0.2879], ["H", "4e", 0.3545, 0.754, 0.2591], ["H", "4e", 0.429, 0.2161, 0.2877], ["Pb", "2a", 0, 0, 0], ["C", "4e", 0.2958, 0.5905, 0.0947], ["C", "4e", 0.3322, 0.0133, 0.4898], ["C", "4e", 0.3838, 0.6729, 0.1754], ["C", "4e", 0.456, 0.0429, 0.4585], ["C", "4e", 0.4949, 0.1505, 0.351], ["I", "4e", 0.0084, 0.6857, 0.8167], ["I", "4e", 0.2884, 0.0332, 0.0145]], "relaxed_in": "r²SCAN+rVV10", "starting_structure": "a measured one from the Crystallography Open Database"}, "values": {"filled_shells": {"N 2p": {"electrons_per_atom": 3.9, "centre_eV": -9.03, "lower_mark_eV": -10.7, "upper_mark_eV": -6.0}, "H 1s": {"electrons_per_atom": 0.6, "centre_eV": -7.29, "lower_mark_eV": -10.6, "upper_mark_eV": -3.7}, "Pb 6s": {"electrons_per_atom": 2.0, "centre_eV": -7.05, "lower_mark_eV": -9.1, "upper_mark_eV": -1.8}, "Pb 6p": {"electrons_per_atom": 1.6, "centre_eV": -3.13, "lower_mark_eV": -10.5, "upper_mark_eV": -1.7}, "C 2p": {"electrons_per_atom": 2.8, "centre_eV": -5.4, "lower_mark_eV": -10.3, "upper_mark_eV": -1.6}, "I 5p": {"electrons_per_atom": 5.5, "centre_eV": -1.35, "lower_mark_eV": -2.5, "upper_mark_eV": -0.6}}, "shares_within_0.3_eV_of_the_valence_band_top_percent": {"I 5p": 76, "Pb 6s": 13, "C 2p": 7, "Pb 6p": 1, "the rest": 1}, "shares_within_0.3_eV_of_the_conduction_band_bottom_percent": {"Pb 6p": 73, "I 5p": 9, "C 2p": 6, "H 1s": 1, "the rest": 12}, "shares_of_the_highest_filled_state_percent": {"I 5p": 77, "Pb 6s": 19, "C 2p": 3, "the rest": 1}, "shares_of_the_lowest_empty_state_percent": {"Pb 6p": 79, "I 5p": 8, "C 2p": 2, "the rest": 11}}, "ground_state": {"method": "r²SCAN+rVV10", "program": "our DFT code", "energy_above_hull_meV_per_atom": 130, "magnetic_order": "none"}, "notes_on_the_results": {"notes": ["What a shell has below the lowest energy that is counted, as in the 2s bands of N, O and F, is left out, so its count can be short. That limit may run through a band here, so the marks and centres of N 2p, H 1s, Pb 6p and C 2p may depend on it.", "The remaining notes are on the crystal's structure and ground state.", "The ground state's band edges weren't searched for again with spin–orbit coupling, so its gap with that may be too wide."]}, "run_times": {"this_property": ["Our DFT code, r²SCAN+rVV10 single point with density of states (58 atoms, 3×3×3 k-mesh, 245-point k-mesh for the density of states): 2.1 min on 16 vCPUs (AMD EPYC)."]}}